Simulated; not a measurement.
{"formula": "CaZn7O8", "space_group": "P3m1", "property": "second-order optical susceptibility", "method": {"name": "r²SCAN perturbation theory to third order, for the electrons at low frequency with the ions held", "program": "The DFT code, with our own scripts for the figures over directions", "known_error": "In our tests on 17 crystals with gaps over 1.5 eV in r²SCAN, a main entry was typically 15% from the one measured with infrared light and at worst 3 times it, in NaNO₂, and small entries were far rougher."}, "notes": ["The response has local fields but no excitons, and keeps r²SCAN's own gap, which is about 1.6 eV on its k-mesh, though a mesh can miss the band edges.", "d is half of χ⁽²⁾, in Voigt's notation with x along a and z along c. Symmetry, and Kleinman's at low frequency, gives the entries that aren't listed, and all change sign in the inverted crystal.", "A powder's d is Kurtz and Perry's root mean square over orientations, which ignores phase matching. The largest d is a size, without its sign.", "r²SCAN can make the gap of an oxide of Zn far too narrow and the electrons' response too large, as in our tests it made ZnO's d₃₃ three times what Zu et al. (arXiv:2304.14532) measured.", "The remaining notes are on the crystal's structure and ground state.", "The gap of an oxide of Zn, Cd, In or tetravalent Sn in r²SCAN is often half the real one."], "values": {"powder_d_pm_per_V": 7.25, "largest_d_with_pump_and_harmonic_polarised_alike_pm_per_V": 16.7, "light_polarised_for_that_d": "along c", "d_pm_per_V": {"d33": -16.7, "d31": 4.42, "d22": -1.79}, "refractive_indices_for_light_polarised": {"across c": 2.04, "along c": 2.036}, "miller_ratio_pm_per_V": 0.231}, "structure": {"cell": {"a": 6.603, "c": 5.249}, "sites": [["Ca", "1a", 0, 0, 0], ["Zn", "1b", "1/3", "2/3", 0.4979], ["Zn", "3d", 0.5001, 0.4999, 0.9969], ["Zn", "3d", 0.8285, 0.1715, 0.5015], ["O", "1a", 0, 0, 0.4311], ["O", "1b", "1/3", "2/3", 0.88], ["O", "3d", 0.4987, 0.5013, 0.3769], ["O", "3d", 0.8196, 0.1804, 0.8735]], "relaxed_in": "r²SCAN", "starting_structure": "a calculated one, made by putting other elements into a structure from the Materials Project or the Crystallography Open Database and relaxing it with the learned potential PET-OMat"}, "ground_state": {"method": "r²SCAN", "program": "dft", "energy_above_hull_meV_per_atom": 39, "magnetic_order": "none"}, "notes_on_the_results": {"notes": ["Miller's ratio is the powder's d over the cube of the mean linear susceptibility. The run bounds its own numerical error at 0.01 pm/V in an entry of d."]}, "run_times": {"this_property": ["r²SCAN DFPT Raman tensors and χ⁽²⁾ with their ground state (16 atoms, 80 k-points, 252-point k-mesh for the density and further k-points of its own for the field's response): 4.4 min on 16 vCPUs (AMD EPYC)."]}}